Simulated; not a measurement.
{"material": "Ni₃B on AlGaN₂(000-1)", "family": "contacts to nitride semiconductors", "design": {"semiconductor": "AlGaN2", "face": "(000-1)", "contact": "Ni3B"}, "name": "Ni₃B on AlGaN₂(000-1)", "semiconductor": "AlGaN2", "semiconductor_face": "(000-1)", "contact": "Ni3B", "contact_structure": "relaxed from COD 8102955", "contact_space_group": "Pnma", "spin": "none, so any magnetic order is left out", "terminating_element": null, "segregated_element": null, "method": "Periodic cells of alternating semiconductor and contact, each with two interfaces and its own orientation of the contact, which takes the strain. The learned potential PET-MAD chose each cell's endings and arrangement. Our DFT code then relaxed all but the semiconductor's middle in r²SCAN (PAW, 480 eV). A barrier joins r²SCAN's Fermi level to the bulk's HSE06 band edges through the electrostatic potential in that middle, with spin–orbit coupling in the valence edge. It is the named face's, and the interface energy is the mean of that face's and the opposite one's. The interface energy is against the bulk semiconductor and the strained contact, whose strain energy is the learned potential's, at the chemical potentials given, which are in the middle of any range that is left free, and against the pure element for any added atoms. That with no reservoir has each cell at the potentials that favour it least, of those that the two crystals allow with the difference between the two mixed elements held as given. A relaxation has settled once its forces are under 0.12 eV/Å and the next step promises under 0.03 eV, or once they are under 0.35 eV/Å and two steps have gained under 0.03 eV.", "check_against_measurements": {"summary": "This method failed its comparison with measurements on such contacts. Against published electron barriers of 13 contacts on GaN and AlN, it was 1.16 eV off (root mean square), though studies of n-type and p-type layers differ by more than that among themselves. Within one study, the difference between two contacts was 1.00 eV off, which is worse than the 0.42 eV of predicting none. AlGaN₂, BN, most compounds and interface energies are unchecked. That comparison came before the search was made to favour stoichiometric faces, and a rerun of most of its cases was still worse than predicting none. The calculated gaps of GaN and AlN are 3.15 and 5.61 eV, against a measured 3.43 (Liu et al., MRS Proceedings) and 6.02 (Physical Review B 82, 075208, 2010). So these values are this method's, and aren't known to be a real contact's.", "properties": {}}, "notes": ["with one cell, the barrier is that of the arrangement found, and another search could give a different one", "across this face the ordered alloy is a stack of pure planes, and each face is tried with only three of its four endings, so which parent compound's layer the contact meets, and a surplus of up to a plane, needn't be a preference", "on this polar face the barrier is rough, as the potential's slope in the semiconductor's middle is followed in a straight line to the face", "every interface is clean and at 0 K; the search lets the outer 3 to 4 Å of each crystal mix, which for a reactive metal can take up most or all of the contact, as that may be only 11 Å thick", "the search is short and can miss the lowest arrangement, and the barriers have no image lowering or band bending", "the k-mesh is shifted to leave out the zone's centre, so states at a band's very edge aren't sampled; a negative barrier means that the Fermi level lies in the band, and its size is rough", "VASP supplied the band edges' small steps from the k-mesh to the true extrema, and the spin–orbit shift", "the two mixed elements' chemical potentials differ as the energies of formation of AlN and GaN do, or as nearly as the contact allows", "in choosing the cells, any more or less N than a stoichiometric face has was priced at whichever end of the semiconductor's range of chemical potentials favours it least", "AlGaN₂ is an ordered crystal, which stands for the alloy with equal parts", "the search could add or remove outer atoms, so the element that meets the contact needn't be the one that usually ends this face"], "electron_barrier_eV": 1.98, "hole_barrier_eV": 2.21, "hse06_band_gap_eV": 4.18, "interface_energy_J_per_m2": 2.28, "interface_energy_with_no_reservoir_J_per_m2": 2.39, "values_are": "means over the cells", "cells_without_a_result": 0, "barrier_standard_error_eV": 0.27, "barrier_standard_error_is": "from the 0.27 eV by which such a contact's cells usually scatter", "chemical_potentials_against_the_elements_eV": {"Al": -2.6, "Ga": -0.65, "N": -0.65, "Ni": -0.16, "B": -0.48}, "cells": [{"contact_face": "(001)", "contact_strains_percent": [6.0, -4.1], "area_angstrom2": 34.3, "formula": "Al20B12Ga16N36Ni33", "electron_barrier_eV": 1.98, "hole_barrier_eV": 2.21, "interface_energy_J_per_m2": 2.28, "rough_electron_barrier_at_the_opposite_face_eV": 1.5, "k_mesh": [6, 4, 1], "largest_force_eV_per_angstrom": 0.098, "relaxation_settled": true, "thickest_mixed_layer_angstrom": 0.0, "contact_atoms": 45, "contact_atoms_over_3.6_angstrom_from_the_semiconductors": 28, "structure_from_the_learned_potential": {"lattice_angstrom": [[4.718, 2.724, 0.0], [-3.145, 5.448, 0.0], [1.142, 2.254, 35.149]], "species": ["Ni", "B", "B", "Ni", "Ni", "Ni", "Ni", "Ni", "Ni", "B", "B", "Ni", "Ni", "Ni", "Al", "Al", "Al", "N", "Al", "N", "N", "N", "Ga", "Ga", "Ga", "Ga", "N", "N", "N", "N", "Al", "Al", "Al", "Al", "N", "N", "N", "N", "Ga", "Ga", "Ga", "Ga", "N", "N", "N", "N", "Al", "Al", "Al", "Al", "N", "N", "N", "N", "Ga", "Ga", "Ga", "Ga", "N", "N", "N", "N", "Al", "Al", "Al", "Al", "N", "N", "N", "N", "Ga", "Ga", "Ga", "Ga", "N", "N", "N", "N", "Al", "Al", "Al", "Al", "N", "N", "N", "N", "B", "B", "Ni", "Ni", "Ni", "Ni", "Ni", "Ni", "B", "B", "Ni", "Ni", "Ni", "Ni", "Ni", "Ni", "B", "B", "Ni", "Ni", "Ni", "Ni", "Ni", "Ni", "B", "B", "Ni", "Ni", "Ni", "Ni", "Ni"], "cartesian_positions_angstrom": [[0.094, 1.866, -15.309], [0.483, 5.725, -15.084], [3.161, 3.639, -14.549], [-1.18, 4.767, -14.366], [1.148, 3.876, -14.204], [2.362, 1.777, -14.205], [-1.248, 2.514, -13.243], [-0.02, 0.38, -13.24], [1.146, 6.105, -13.111], [0.777, 2.262, -12.922], [-1.876, 4.363, -12.589], [2.516, 3.268, -12.327], [-1.172, 6.229, -12.082], [0.092, 4.04, -12.081], [1.561, 8.114, -10.652], [3.092, 5.463, -10.652], [1.51, 2.683, -10.375], [3.143, 3.628, -10.027], [0.055, 5.475, -10.257], [-0.043, 3.606, -9.89], [-1.614, 6.326, -9.89], [1.613, 6.376, -9.857], [3.156, 3.636, -7.97], [1.604, 6.372, -7.906], [1.556, 0.897, -7.88], [-0.015, 3.619, -7.88], [0.008, 5.45, -7.299], [1.585, 2.729, -7.308], [3.146, 5.427, -7.273], [4.702, 2.732, -7.273], [-1.572, 2.716, -5.364], [0.004, 5.449, -5.375], [-0.006, 0.002, -5.364], [1.581, 2.727, -5.378], [1.574, 6.355, -4.823], [-1.571, 6.357, -4.83], [3.143, 3.629, -4.814], [0.003, 3.63, -4.83], [1.573, 6.356, -2.846], [-1.573, 6.356, -2.846], [3.145, 3.632, -2.846], [0.0, 3.632, -2.846], [-1.573, 2.724, -2.178], [0.0, 5.448, -2.178], [0.0, 0.0, -2.178], [1.573, 2.724, -2.178], [-1.573, 2.724, -0.286], [0.0, 5.448, -0.286], [0.0, 0.0, -0.286], [1.573, 2.724, -0.286], [1.573, 6.356, 0.286], [-1.573, 6.356, 0.286], [3.145, 3.632, 0.286], [0.0, 3.632, 0.286], [1.573, 6.356, 2.252], [-1.573, 6.356, 2.252], [3.145, 3.632, 2.252], [0.0, 3.632, 2.252], [-1.573, 2.724, 2.919], [0.0, 5.448, 2.919], [0.0, 0.0, 2.919], [1.573, 2.724, 2.919], [-1.571, 2.725, 4.808], [0.0, 5.448, 4.805], [0.002, 0.0, 4.808], [1.574, 2.725, 4.809], [1.57, 6.354, 5.388], [-1.571, 6.356, 5.396], [3.147, 3.632, 5.389], [0.0, 3.634, 5.395], [1.569, 6.355, 7.338], [-1.57, 6.355, 7.35], [-0.004, 3.637, 7.35], [3.151, 3.634, 7.342], [3.137, 5.452, 8.008], [-3.14, 5.442, 8.016], [1.573, 2.728, 8.022], [0.002, 5.453, 8.054], [3.104, 5.423, 9.892], [1.541, 8.14, 9.899], [1.61, 2.766, 9.898], [0.037, 5.455, 9.942], [3.171, 3.627, 10.442], [-0.01, 3.62, 10.445], [1.556, 0.916, 10.462], [1.573, 6.364, 10.53], [-0.291, 3.324, 11.863], [1.405, 1.048, 11.885], [3.606, 4.122, 12.3], [2.373, 6.186, 12.354], [0.139, 7.12, 12.468], [1.1, 2.62, 13.17], [-0.064, 4.743, 13.257], [-2.425, 5.641, 13.467], [1.977, 4.548, 13.586], [-0.728, 6.597, 14.223], [-1.109, 2.768, 14.385], [3.16, 3.02, 14.501], [1.262, 6.368, 14.537], [0.854, 1.661, 15.442], [-1.11, 5.015, 15.447], [1.239, 4.128, 15.502], [1.598, 7.98, 15.798], [-0.402, 3.177, 16.308], [-0.048, 7.016, 16.567], [3.503, 4.056, 16.643], [2.311, 6.119, 16.665], [-0.042, 4.762, 17.575], [1.15, 2.698, 17.575], [-2.395, 5.661, 17.671], [1.956, 4.537, 17.938], [-0.74, 6.614, 18.476], [-1.111, 2.765, 18.71], [3.213, 3.019, 18.789], [1.265, 6.385, 18.795], [0.836, 1.643, 19.713], [-1.112, 5.014, 19.713]]}, "structure_relaxed_in_r2scan": {"lattice_angstrom": [[4.718, 2.724, 0.0], [-3.145, 5.448, 0.0], [1.123, 2.297, 35.244]], "species": ["Ni", "B", "B", "Ni", "Ni", "Ni", "Ni", "Ni", "Ni", "B", "B", "Ni", "Ni", "Ni", "Al", "Al", "Al", "N", "Al", "N", "N", "N", "Ga", "Ga", "Ga", "Ga", "N", "N", "N", "N", "Al", "Al", "Al", "Al", "N", "N", "N", "N", "Ga", "Ga", "Ga", "Ga", "N", "N", "N", "N", "Al", "Al", "Al", "Al", "N", "N", "N", "N", "Ga", "Ga", "Ga", "Ga", "N", "N", "N", "N", "Al", "Al", "Al", "Al", "N", "N", "N", "N", "Ga", "Ga", "Ga", "Ga", "N", "N", "N", "N", "Al", "Al", "Al", "Al", "N", "N", "N", "N", "B", "B", "Ni", "Ni", "Ni", "Ni", "Ni", "Ni", "B", "B", "Ni", "Ni", "Ni", "Ni", "Ni", "Ni", "B", "B", "Ni", "Ni", "Ni", "Ni", "Ni", "Ni", "B", "B", "Ni", "Ni", "Ni", "Ni", "Ni"], "cartesian_positions_angstrom": [[0.075, 1.86, -15.319], [0.475, 5.723, -15.244], [3.142, 3.63, -14.659], [-1.207, 4.751, -14.42], [1.154, 3.887, -14.361], [2.368, 1.78, -14.364], [-1.349, 2.46, -13.25], [-0.115, 0.328, -13.251], [1.095, 6.082, -13.26], [0.714, 2.228, -13.117], [-1.944, 4.326, -12.66], [2.392, 3.193, -12.467], [-1.182, 6.197, -12.283], [0.06, 4.046, -12.279], [1.563, 8.149, -10.636], [3.119, 5.452, -10.636], [1.544, 2.707, -10.407], [3.161, 3.642, -9.941], [0.032, 5.469, -10.384], [-0.029, 3.612, -9.881], [-1.606, 6.342, -9.878], [1.598, 6.372, -9.897], [3.161, 3.641, -7.965], [1.593, 6.369, -7.948], [1.56, 0.902, -7.916], [-0.012, 3.625, -7.918], [0.007, 5.453, -7.285], [1.582, 2.731, -7.286], [3.142, 5.442, -7.262], [4.711, 2.725, -7.262], [-1.574, 2.721, -5.374], [0.003, 5.45, -5.385], [-0.003, 0.0, -5.374], [1.577, 2.727, -5.385], [1.572, 6.356, -4.804], [-1.572, 6.357, -4.81], [3.144, 3.632, -4.801], [0.001, 3.632, -4.81], [1.573, 6.356, -2.846], [-1.573, 6.356, -2.846], [3.145, 3.632, -2.846], [0.0, 3.632, -2.846], [-1.573, 2.724, -2.178], [0.0, 5.448, -2.178], [0.0, 0.0, -2.178], [1.573, 2.724, -2.178], [-1.573, 2.724, -0.286], [0.0, 5.448, -0.286], [0.0, 0.0, -0.286], [1.573, 2.724, -0.286], [1.573, 6.356, 0.286], [-1.573, 6.356, 0.286], [3.145, 3.632, 0.286], [0.0, 3.632, 0.286], [1.573, 6.356, 2.252], [-1.573, 6.356, 2.252], [3.145, 3.632, 2.252], [0.0, 3.632, 2.252], [-1.573, 2.724, 2.919], [0.0, 5.448, 2.919], [0.0, 0.0, 2.919], [1.573, 2.724, 2.919], [-1.564, 2.72, 4.819], [0.008, 5.445, 4.814], [0.009, -0.004, 4.816], [1.582, 2.721, 4.816], [1.578, 6.351, 5.382], [-1.562, 6.352, 5.389], [3.154, 3.626, 5.383], [0.011, 3.63, 5.386], [1.588, 6.35, 7.347], [-1.551, 6.349, 7.356], [0.021, 3.629, 7.353], [3.169, 3.621, 7.35], [3.164, 5.442, 7.978], [-3.12, 5.438, 8.002], [1.593, 2.718, 8.021], [0.02, 5.442, 8.035], [3.128, 5.41, 9.87], [1.569, 8.136, 9.906], [1.634, 2.747, 9.921], [0.064, 5.447, 9.941], [3.195, 3.627, 10.419], [0.009, 3.606, 10.437], [1.586, 0.897, 10.46], [1.613, 6.35, 10.456], [-0.308, 3.36, 11.851], [1.546, 0.984, 11.91], [3.536, 4.141, 12.32], [2.315, 6.212, 12.339], [0.106, 7.17, 12.556], [1.047, 2.65, 13.162], [-0.148, 4.786, 13.233], [-2.477, 5.675, 13.451], [1.915, 4.575, 13.576], [-0.774, 6.639, 14.301], [-1.168, 2.794, 14.382], [3.118, 3.069, 14.528], [1.23, 6.393, 14.541], [0.73, 1.656, 15.437], [-1.224, 5.005, 15.444], [1.138, 4.131, 15.453], [1.514, 7.989, 15.83], [-0.497, 3.179, 16.332], [-0.142, 7.018, 16.532], [3.407, 4.062, 16.677], [2.218, 6.119, 16.685], [-0.092, 4.787, 17.542], [1.099, 2.727, 17.543], [-2.478, 5.668, 17.697], [1.89, 4.556, 17.991], [-0.811, 6.629, 18.432], [-1.144, 2.803, 18.692], [3.115, 3.016, 18.803], [1.169, 6.388, 18.805], [0.828, 1.698, 19.713], [-1.116, 5.063, 19.711]]}}], "notes_on_the_results": {"notes": ["the search could add or remove atoms at the chemical potentials given, as if from a reservoir, and the interface energy includes what that gained; had the two crystals been their only source, with pure elements left over or the alloy's proportions shifted, the same cells would give 2.39 J/m², or less if those elements reacted in turn"]}, "run_times": ["structure search with the learned potential PET-MAD, 2 runs (117 to 243 atoms): 528 to 1,477 s each on 16 vCPUs (AMD EPYC, Intel Xeon).", "r²SCAN relaxation in our DFT code (117 atoms): 182 s on 16 vCPUs (AMD EPYC).", "r²SCAN single point in our DFT code (117 atoms): 821 s on 16 vCPUs (AMD EPYC)."]}